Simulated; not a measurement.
{"formula": "NiRu4Ir5", "space_group": "P4/mmm", "property": "Mössbauer parameters", "of": {"nucleus": "193Ir"}, "method": {"name": "r²SCAN", "program": "dft", "known_error": "These runs use the DFT code's usual PAW data, as the ground state did."}, "notes": ["The hyperfine field rests on the calculated magnetic order, leaves out its orbital and dipolar parts, which can be as large, and isn't given as a value. It has hardly been tested at this nucleus, and may be several times off.", "Spin–orbit coupling is left out, which can move the gradients at and beside Ir. In our tests it moved some heavy elements' by next to nothing, and Bi's in Bi₂Se₃ by over half.", "The gradients are those of the magnetic state, whose order, uneven filling of the orbitals or slight distortion can give a site a gradient or an asymmetry that the structure's symmetry forbids."], "caution": "Some of these results are doubtful; see the notes after them.", "structure": {"cell": {"a": 2.69, "c": 18.771}, "sites": [["Ni", "1a", 0, 0, 0], ["Ru", "2g", 0, 0, 0.1932], ["Ru", "2g", 0, 0, 0.398], ["Ir", "1d", 0.5, 0.5, 0.5], ["Ir", "2h", 0.5, 0.5, 0.0952], ["Ir", "2h", 0.5, 0.5, 0.2969]], "relaxed_in": "r²SCAN", "starting_structure": "a calculated one from the Alexandria database"}, "values": {"sites": {"Ir1": {"isomer_shift_mm_per_s": 0.78, "quadrupole_splitting_mm_per_s": 0.15, "contact_hyperfine_field_T": null}, "Ir2": {"isomer_shift_mm_per_s": 0.71, "quadrupole_splitting_mm_per_s": 1.0, "Vzz_1e21_V_per_m2": 6.46, "asymmetry": 0, "Vzz_axis": "along c", "contact_hyperfine_field_T": null}, "Ir3": {"isomer_shift_mm_per_s": 0.76, "quadrupole_splitting_mm_per_s": 0.13, "contact_hyperfine_field_T": null}}, "mean_isomer_shift_mm_per_s": 0.74}, "ground_state": {"method": "r²SCAN", "program": "dft", "energy_above_hull_meV_per_atom": 26, "magnetic_order": "ferromagnetic", "kind_of_order_is_decided_in_this_method": false}, "notes_on_the_results": {"notes": ["The parameters are for atoms at rest. Velocities are for the γ ray of 73 keV. The splitting has the sign of eQVzz, for the ground level's tabulated quadrupole moment Q of +751 mb (Stone, IAEA, INDC(NDS)-0833, 2021). A site's number counts its element's sites in the structure's order.", "At Ir1, a coarser mesh of k-points changes the quadrupole splitting by 0.06 mm/s.", "So its gradient, in 10²¹ V/m², isn't given as a value: Vzz = +0.96 along c and η = 0.", "At Ir1 the calculation gives a contact hyperfine field of −0.5 T, counted as positive along the crystal's net spin moment.", "At Ir2 the calculation gives a contact hyperfine field of −8.4 T, counted as positive along the crystal's net spin moment.", "At Ir3, a coarser mesh of k-points changes the quadrupole splitting by 0.04 mm/s.", "So its gradient, in 10²¹ V/m², isn't given as a value: Vzz = +0.86 along c and η = 0.", "At Ir3 the calculation gives a contact hyperfine field of +0.5 T, counted as positive along the crystal's net spin moment.", "By Löwdin's projections in the DFT code, Ir1's d orbitals hold 7.81 electrons, and dxy + dx²−y² − (dxz + dyz)/2 − dz² is −0.01, with z along the axis of Vzz; Ir2's d orbitals hold 7.88 electrons, and dxy + dx²−y² − (dxz + dyz)/2 − dz² is −0.05, with z along the axis of Vzz; Ir3's d orbitals hold 7.82 electrons, and dxy + dx²−y² − (dxz + dyz)/2 − dz² is −0.01, with z along the axis of Vzz. These counts move charge from anions to cations, so they compare only between sites with like neighbours, and to about 0.03 electron. A positive imbalance makes Vzz more positive, but uneven p orbitals, which aren't counted, often outweigh it.", "The isomer shift is against Ir metal, from the density at the nucleus by a straight line that is fitted to the measured shifts of 7 sites. So few sites make the known error itself unsure, and five of them are complex ions, which we calculated in salts of our own choice.", "The remaining notes are on the crystal's structure and ground state.", "The magnetic order is undecided, since the lowest states are too close to rank with confidence. DFT often gives a metal weak moments that the real one lacks, so this one's may not be real."]}, "run_times": {"this_property": ["r²SCAN single point with electric field gradients, 3 runs (10 atoms, 2,700 k-points, spin-polarised): 57 s to 3.0 min each on 16 vCPUs (Intel Xeon), summing to 6.3 min.", "r²SCAN search for the lowest filling of the orbitals with electric field gradients (10 atoms, 2,700 k-points, spin-polarised): 4.6 min on 16 vCPUs (Intel Xeon).", "r²SCAN single point with electric field gradients on a coarser k-mesh as a check (10 atoms, 1,352 k-points, spin-polarised): 7.3 min on 4 vCPUs (Intel Xeon).", "r²SCAN single point (10 atoms, 676 k-points, spin-polarised): 43 s on 16 vCPUs (AMD EPYC).", "Together these used 3.6 vCPU-hours."]}}